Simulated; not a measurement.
{"material": "amorphous Zn₅₆Sn₄₄ oxide", "family": "amorphous oxide semiconductors", "design": {"base": "Sn", "second": "Zn", "second_percent": 56, "third": null, "third_percent": 0, "fourth": null, "fourth_percent": 0}, "nominal_atomic_percent": {"O": 59.02, "Sn": 18.03, "Zn": 22.95}, "method": "One cell of this glass, which learned potentials quenched from the melt and DFT then relaxed. One cell's values scatter about the glass's. Springs kept the hot anions from pairing. So fast a quench leaves more disorder than a real glass has, and the composition may really crystallise or unmix. VASP then calculated the cells in r²SCAN+rVV10 at one k-point, without spin. A cell counts as relaxed if no force is over 0.15 eV/Å. A learned potential proposes how the ions follow a strain or a field, and directions in which it slides are pinned. That can leave one cell's modulus a fifth too high. The moduli are Voigt's averages, an upper bound. Neighbours are counted within 1.32 times the cation's usual distance to its three nearest anions, and their means are over the cations. The mean bond length averages each kind of bond's median. The formation energy is from the elements' crystals and molecules, whose runs had their own cutoff and k-meshes, with no correction. The electrons' responses are plain r²SCAN's. ε∞ is from our DFT code, by perturbation theory on a 3×3×3 mesh, with the cells as VASP had relaxed them. The ions' part of κ is VASP's, with Born charges from a finite field at one k-point. The spectrum is VASP's, of independent electrons on a 3×3×3 mesh, with the empty bands raised by HSE06's shift. Tauc's line is fitted where α is 30,000 to 200,000 per cm, and no gap is given where it ends well below the cells' lowest transitions. The index is at 633 nm, from our DFT code's ε∞, with that spectrum's dispersion.", "check_against_measurements": {"summary": "Against measurements on dense films and bulk glasses of oxides and oxynitrides, this method's mean error, and its root-mean-square error in a change, were: density 1% low and 5% (45 cases); Young's modulus 18% low and 21% (29 cases); index 1% high and 3% (34 cases); dielectric constant κ 3% low and 37% (76 cases); Tauc gap 13% low and 23% (31 cases, and 1 with no value). Over amorphous materials of all sorts, they were 1% high and 2% for 50 bond lengths, and 1% high and 13% for 53 coordination numbers. No formation energy or thermal conductivity was compared. Those cases had ε∞ from VASP's finite field at one k-point, so the index and κ with our DFT code's ε∞ haven't been compared with measurements.", "properties": {"density": {"bar": "met", "least_change_taken_as_resolved": "12%"}, "Young's modulus": {"bar": "missed, with an error in a change of 21% (23% among films), against a bar of 11% and 64% for predicting no change", "least_change_taken_as_resolved": "26%"}, "refractive index": {"bar": "missed, with an error in a change of 4.1% among films, against a bar of 3.5% and 19% for predicting no change", "least_change_taken_as_resolved": "7%"}, "dielectric constant κ": {"bar": "missed, with an error in a change of 37% (45% among films), against a bar of 15% and 90% for predicting no change", "least_change_taken_as_resolved": "57%"}, "mean bond length": {"bar": "missed, with an error in a change of 2.7% among films, against a bar of 2% and 22% for predicting no change", "least_change_taken_as_resolved": "4%"}, "mean coordination number": {"bar": "missed, with an error in a change of 13% (15% among films), against a bar of 10% and 69% for predicting no change", "least_change_taken_as_resolved": "17%"}}}, "atoms_in_the_cell": {"O": 59, "Sn": 18, "Zn": 23}, "density_g_per_cm3": 6.109, "youngs_modulus_gpa": 120.883, "mean_coordination": 5.024, "mean_bond_length_angstrom": 2.033, "formation_energy_ev_per_atom": -1.685, "static_dielectric_constant": 12.909, "refractive_index": 2.093, "bulk_modulus_gpa": 117.518, "shear_modulus_gpa": 45.494, "electronic_dielectric_constant": 4.162, "hse06_gap_between_levels_at_gamma_ev": 2.229, "failures": [], "structure_from_the_learned_potential": {"cubic_cell_side_angstrom": 10.768, "positions_angstrom": {"O": [[4.714, 5.614, 10.33], [9.153, 8.883, 9.686], [3.486, 0.216, 0.45], [1.851, 3.943, 1.665], [7.598, 8.893, 5.884], [4.791, 3.89, 7.755], [8.833, 4.589, 5.281], [5.002, 10.654, 6.544], [3.579, 6.462, 2.542], [8.434, 6.906, 7.373], [3.951, 2.819, 0.657], [7.87, 4.023, 8.074], [5.998, 7.997, 2.037], [9.021, 4.952, 2.305], [3.174, 1.481, 3.165], [0.351, 6.733, 6.42], [1.192, 2.089, 10.346], [6.655, 1.917, 6.785], [2.628, 2.288, 7.203], [7.472, 10.33, 7.997], [2.465, 8.913, 5.648], [3.65, 9.271, 2.861], [4.787, 1.134, 8.965], [6.228, 5.046, 5.446], [0.506, 3.092, 4.846], [1.012, 8.747, 3.26], [5.795, 6.321, 7.755], [10.418, 6.156, 9.531], [8.581, 10.218, 2.136], [6.274, 0.21, 4.121], [9.651, 3.688, 10.473], [3.601, 8.206, 0.244], [6.012, 1.373, 1.937], [1.027, 6.574, 1.043], [0.566, 1.015, 1.996], [8.602, 2.332, 1.737], [4.98, 7.417, 5.491], [7.484, 5.61, 10.282], [9.493, 7.862, 1.538], [6.202, 10.358, 10.716], [0.464, 4.437, 7.457], [1.388, 8.008, 9.145], [10.38, 1.948, 7.725], [6.369, 4.735, 2.027], [1.9, 4.623, 9.527], [1.369, 0.589, 5.24], [1.675, 10.764, 8.582], [9.177, 0.898, 9.996], [2.846, 4.885, 5.144], [8.72, 0.82, 4.975], [4.297, 2.573, 5.272], [0.689, 5.977, 3.902], [1.099, 9.32, 0.612], [4.176, 8.966, 8.576], [6.625, 3.012, 10.285], [10.284, 9.903, 7.107], [6.946, 2.85, 3.99], [7.648, 6.871, 4.036], [3.151, 6.423, 7.629]], "Sn": [[7.022, 0.088, 6.017], [4.323, 5.386, 6.346], [5.306, 1.503, 0.066], [4.621, 1.898, 7.159], [7.901, 1.117, 3.107], [2.288, 1.83, 1.338], [6.954, 6.955, 5.969], [8.782, 8.837, 7.666], [7.532, 4.856, 3.691], [0.055, 4.877, 5.505], [2.618, 9.617, 9.862], [2.339, 7.967, 1.857], [6.131, 4.682, 9.066], [1.286, 2.86, 8.5], [1.252, 6.199, 8.193], [5.094, 1.836, 3.644], [10.626, 7.853, 10.599], [7.958, 4.061, 0.804]], "Zn": [[7.851, 8.246, 2.491], [8.145, 10.266, 0.06], [10.174, 1.85, 0.643], [10.509, 0.218, 8.786], [5.706, 10.149, 8.747], [4.922, 9.492, 1.249], [0.504, 4.651, 0.284], [4.77, 7.81, 3.618], [10.425, 1.468, 5.661], [3.231, 4.527, 0.204], [2.374, 5.004, 3.25], [7.485, 3.502, 6.202], [1.198, 7.665, 4.954], [8.823, 5.568, 8.767], [2.288, 2.408, 5.133], [2.359, 10.259, 4.006], [1.448, 10.137, 6.754], [10.619, 9.969, 2.205], [4.103, 8.891, 6.578], [5.413, 6.276, 1.303], [8.788, 2.496, 8.898], [10.279, 6.39, 2.478], [4.282, 7.11, 9.131]]}}, "structure_relaxed_by_dft": {"cubic_cell_side_angstrom": 10.761, "positions_angstrom": {"O": [[4.712, 5.612, 10.322], [9.163, 8.88, 9.667], [3.48, 0.222, 0.45], [1.846, 3.934, 1.669], [7.61, 8.88, 5.863], [4.795, 3.882, 7.749], [8.817, 4.597, 5.277], [4.997, 10.65, 6.529], [3.574, 6.456, 2.548], [8.418, 6.887, 7.374], [3.952, 2.821, 0.656], [7.853, 4.02, 8.063], [5.992, 7.988, 2.046], [9.009, 4.956, 2.303], [3.172, 1.481, 3.162], [0.329, 6.748, 6.429], [1.187, 2.086, 10.343], [6.668, 1.902, 6.801], [2.633, 2.296, 7.204], [7.475, 10.294, 7.989], [2.464, 8.91, 5.636], [3.645, 9.27, 2.857], [4.79, 1.12, 8.96], [6.214, 5.04, 5.434], [0.494, 3.102, 4.835], [1.005, 8.748, 3.259], [5.788, 6.323, 7.754], [10.415, 6.158, 9.517], [8.568, 10.208, 2.138], [6.262, 0.215, 4.122], [9.639, 3.692, 10.457], [3.6, 8.197, 0.249], [6.011, 1.369, 1.935], [1.024, 6.567, 1.043], [0.567, 1.012, 1.998], [8.6, 2.335, 1.738], [4.976, 7.412, 5.49], [7.481, 5.608, 10.279], [9.482, 7.86, 1.528], [6.199, 10.343, 10.714], [0.469, 4.435, 7.445], [1.397, 8.004, 9.14], [10.369, 1.947, 7.716], [6.354, 4.726, 2.029], [1.902, 4.621, 9.52], [1.389, 0.617, 5.239], [1.677, 0.004, 8.58], [9.163, 0.899, 9.992], [2.842, 4.849, 5.144], [8.721, 0.809, 4.966], [4.312, 2.575, 5.274], [0.691, 5.981, 3.908], [1.101, 9.317, 0.612], [4.171, 8.962, 8.573], [6.614, 3.01, 10.281], [10.292, 9.895, 7.089], [6.945, 2.851, 3.989], [7.649, 6.868, 4.032], [3.147, 6.408, 7.616]], "Sn": [[7.022, 0.078, 6.015], [4.322, 5.374, 6.338], [5.303, 1.5, 0.065], [4.623, 1.891, 7.158], [7.892, 1.117, 3.105], [2.285, 1.83, 1.336], [6.948, 6.948, 5.966], [8.802, 8.811, 7.644], [7.519, 4.855, 3.688], [0.04, 4.884, 5.503], [2.62, 9.614, 9.858], [2.335, 7.962, 1.862], [6.125, 4.683, 9.06], [1.279, 2.857, 8.494], [1.252, 6.197, 8.187], [5.09, 1.842, 3.638], [10.623, 7.849, 10.591], [7.948, 4.056, 0.805]], "Zn": [[7.844, 8.238, 2.49], [8.142, 10.248, 0.057], [10.169, 1.854, 0.642], [10.497, 0.212, 8.782], [5.714, 10.123, 8.747], [4.929, 9.49, 1.257], [0.501, 4.653, 0.283], [4.758, 7.81, 3.624], [10.42, 1.471, 5.653], [3.23, 4.53, 0.205], [2.371, 4.991, 3.25], [7.48, 3.486, 6.189], [1.17, 7.68, 4.955], [8.833, 5.538, 8.761], [2.291, 2.442, 5.134], [2.362, 10.273, 4.0], [1.466, 10.148, 6.747], [10.599, 9.962, 2.206], [4.098, 8.885, 6.574], [5.395, 6.271, 1.309], [8.761, 2.483, 8.878], [10.272, 6.389, 2.484], [4.273, 7.106, 9.127]]}}, "run_times": ["melt and quench on the learned potential PET-MAD-S 1.6, 6 runs (100 atoms): 2,194 to 3,974 s each on 16 vCPUs (AMD EPYC, Intel Xeon).", "r²SCAN response to a field in our DFT code, 4 runs (100 atoms): 28 to 35 s each on one H100."]}